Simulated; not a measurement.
{"material": "amorphous B₀.₇Dy₀.₃O₁.₅ on 4H-SiC", "family": "amorphous insulators on GaN and silicon carbide", "design": {"channel": "4H-SiC", "host": "B", "guest": "Dy", "share": 0.3, "nitrogen": 0}, "what": "one periodic stack of amorphous B₀.₇Dy₀.₃O₁.₅ and 4H-SiC(0001), with two interfaces", "formula": "Dy13B31C120H24O78Si120", "method": "Quenched from the melt with the learned potential PET-MAD, and partly relaxed in r²SCAN (our DFT code) with the channel's inner planes held. The barriers use this stack's line-up, HSE06 edges for the channel, and dielectric-dependent PBE0 edges for the vibrating glass. The channel is two mirrored halves, whose backs are capped with hydrogen and face each other across a gap.", "check_against_measurements": {"summary": "Barriers for holes were compared with 18 photoemission values from three groups, mostly of simple oxides on GaN. A change of insulator within one group's values was 0.63 eV off, against 1.03 eV for predicting no change, but among the metal oxides alone it was hardly better than predicting no change. Barriers for electrons failed the same check (1.6 eV off, no better than no change), and oxynitrides, the interface's own dipole and the other properties are unchecked.", "properties": {"barrier for holes": {"bar": "missed, with an error in a change of 0.63 eV, where 0.5 was allowed and predicting no change gives 1.03", "least_change_taken_as_resolved": "0.65 eV"}}, "failed": {"barrier for electrons": "an error in a change of 1.63 eV, against a bar of 0.50 and 1.60 for predicting no change"}}, "known_limit": "Against 12 measured cases on GaN and SiC, ten of this method's conduction edges were within about 0.8 eV, as often high as low. MgO's was about 3 eV too low, and that of an oxide of Al and Ti 1.5 eV too high. So a change in the barrier for electrons between insulators was no better than predicting none. Where our DFT code holds a lanthanide's 4f shell in the core, it uses pslibrary's PAW files with an added f projector. That projector was set by agreement with VASP, so a repeat in VASP isn't wholly independent.", "caveats": ["The learned potential treated Dy as Y. DFT has Dy with its 4f shell in the core, so the edges leave out any 4f levels.", "By our own rule, a cell is partly crystallised if its cations' strongest Bragg peak is over half a perfect crystal's. Glassy ones have 0.15 to 0.4 of it, and some lie between.", "The hybrid's gaps of these glasses can miss those of real films by about 2 eV either way. Silica's is 9.9 eV against a measured 8.9 (Afanas'ev and Stesmans, 2000), and MgO's barriers on GaN are 2.3 eV for holes and 0.1 for electrons, against a measured 1.2 and 2.8 (Supardan and colleagues, 2019)."], "quench_ps": 13.8, "partly_crystallised": false, "strongest_bragg_peak_of_the_cations": 0.184, "barriers_ev": {"electrons": 2.458, "holes": 2.483}, "r2scan_gap_at_one_k_point_ev": 2.655, "largest_force_left_ev_angstrom": 0.26, "structure_from_learned_potential": {"lattice_angstrom": [[9.228, 5.328, 0.0], [-9.228, 5.328, 0.0], [0.0, 0.0, 45.052]], "sites_fractional": [["Si", 0.002, 0.5035, 0.6087], ["Si", 0.1653, 0.836, 0.6071], ["Si", 0.0019, 0.001, 0.6084], ["Si", 0.1702, 0.3348, 0.608], ["Si", 0.3228, 0.6663, 0.6083], ["Si", 0.339, 0.1668, 0.6084], ["Si", 0.4942, 0.5001, 0.6073], ["Si", 0.6644, 0.8371, 0.6078], ["Si", 0.4974, 0.0041, 0.6065], ["Si", 0.6631, 0.3318, 0.6086], ["Si", 0.8315, 0.6683, 0.6094], ["Si", 0.8283, 0.1612, 0.6078], ["C", 0.1624, 0.6673, 0.593], ["C", 0.3318, 0.001, 0.5925], ["C", 0.1698, 0.1677, 0.5952], ["C", 0.3301, 0.5033, 0.5937], ["C", 0.4944, 0.8326, 0.5953], ["C", 0.5004, 0.3364, 0.5939], ["C", 0.663, 0.6678, 0.5954], ["C", 0.8339, 0.9993, 0.5936], ["C", 0.6669, 0.1683, 0.5935], ["C", 0.8322, 0.4993, 0.5959], ["C", 0.997, 0.8339, 0.5943], ["C", 0.999, 0.332, 0.5963], ["Si", 0.1659, 0.6667, 0.5519], ["Si", 0.3329, 0.0003, 0.5517], ["Si", 0.1675, 0.1667, 0.5527], ["Si", 0.3327, 0.5008, 0.5521], ["Si", 0.4985, 0.8328, 0.5526], ["Si", 0.5001, 0.3337, 0.5523], ["Si", 0.6662, 0.667, 0.5528], ["Si", 0.8337, 0.9997, 0.5521], ["Si", 0.6668, 0.1673, 0.552], ["Si", 0.8331, 0.4998, 0.553], ["Si", 0.9992, 0.8334, 0.5525], ["Si", 0.9998, 0.3331, 0.553], ["C", 0.1667, 0.5, 0.5385], ["C", 0.3333, 0.8333, 0.5385], ["C", 0.1667, 1.0, 0.5385], ["C", 0.3333, 0.3333, 0.5385], ["C", 0.5, 0.6667, 0.5385], ["C", 0.5, 0.1667, 0.5385], ["C", 0.6667, 0.5, 0.5385], ["C", 0.8333, 0.8333, 0.5385], ["C", 0.6667, 1.0, 0.5385], ["C", 0.8333, 0.3333, 0.5385], ["C", 0.0, 0.6667, 0.5385], ["C", 0.0, 0.1667, 0.5385], ["Si", 0.1667, 0.5, 0.4965], ["Si", 0.3333, 0.8333, 0.4965], ["Si", 0.1667, 1.0, 0.4965], ["Si", 0.3333, 0.3333, 0.4965], ["Si", 0.5, 0.6667, 0.4965], ["Si", 0.5, 0.1667, 0.4965], ["Si", 0.6667, 0.5, 0.4965], ["Si", 0.8333, 0.8333, 0.4965], ["Si", 0.6667, 1.0, 0.4965], ["Si", 0.8333, 0.3333, 0.4965], ["Si", 0.0, 0.6667, 0.4965], ["Si", 0.0, 0.1667, 0.4965], ["C", 0.1667, 0.6667, 0.4825], ["C", 0.3333, 0.0, 0.4825], ["C", 0.1667, 0.1667, 0.4825], ["C", 0.3333, 0.5, 0.4825], ["C", 0.5, 0.8333, 0.4825], ["C", 0.5, 0.3333, 0.4825], ["C", 0.6667, 0.6667, 0.4825], ["C", 0.8333, 0.0, 0.4825], ["C", 0.6667, 0.1667, 0.4825], ["C", 0.8333, 0.5, 0.4825], ["C", 0.0, 0.8333, 0.4825], ["C", 0.0, 0.3333, 0.4825], ["Si", 0.1667, 0.6667, 0.4406], ["Si", 0.3333, 0.0, 0.4406], ["Si", 0.1667, 0.1667, 0.4406], ["Si", 0.3333, 0.5, 0.4406], ["Si", 0.5, 0.8333, 0.4406], ["Si", 0.5, 0.3333, 0.4406], ["Si", 0.6667, 0.6667, 0.4406], ["Si", 0.8333, 0.0, 0.4406], ["Si", 0.6667, 0.1667, 0.4406], ["Si", 0.8333, 0.5, 0.4406], ["Si", 0.0, 0.8333, 0.4406], ["Si", 0.0, 0.3333, 0.4406], ["C", 1.0, 0.5, 0.4268], ["C", 0.1667, 0.8333, 0.4268], ["C", 0.0, 0.0, 0.4268], ["C", 0.1667, 0.3333, 0.4268], ["C", 0.3333, 0.6667, 0.4268], ["C", 0.3333, 0.1667, 0.4268], ["C", 0.5, 0.5, 0.4268], ["C", 0.6667, 0.8333, 0.4268], ["C", 0.5, 1.0, 0.4268], ["C", 0.6667, 0.3333, 0.4268], ["C", 0.8333, 0.6667, 0.4268], ["C", 0.8333, 0.1667, 0.4268], ["Si", 1.0, 0.5, 0.3847], ["Si", 0.1667, 0.8333, 0.3847], ["Si", 0.0, 0.0, 0.3847], ["Si", 0.1667, 0.3333, 0.3847], ["Si", 0.3333, 0.6667, 0.3847], ["Si", 0.3333, 0.1667, 0.3847], ["Si", 0.5, 0.5, 0.3847], ["Si", 0.6667, 0.8333, 0.3847], ["Si", 0.5, 1.0, 0.3847], ["Si", 0.6667, 0.3333, 0.3847], ["Si", 0.8333, 0.6667, 0.3847], ["Si", 0.8333, 0.1667, 0.3847], ["C", 0.1667, 0.6667, 0.3707], ["C", 0.3333, 0.0, 0.3707], ["C", 0.1667, 0.1667, 0.3707], ["C", 0.3333, 0.5, 0.3707], ["C", 0.5, 0.8333, 0.3707], ["C", 0.5, 0.3333, 0.3707], ["C", 0.6667, 0.6667, 0.3707], ["C", 0.8333, 0.0, 0.3707], ["C", 0.6667, 0.1667, 0.3707], ["C", 0.8333, 0.5, 0.3707], ["C", 0.0, 0.8333, 0.3707], ["C", 0.0, 0.3333, 0.3707], ["H", 0.1667, 0.6667, 0.347], ["H", 0.3333, 0.0, 0.347], ["H", 0.1667, 0.1667, 0.347], ["H", 0.3333, 0.5, 0.347], ["H", 0.5, 0.8333, 0.347], ["H", 0.5, 0.3333, 0.347], ["H", 0.6667, 0.6667, 0.347], ["H", 0.8333, 0.0, 0.347], ["H", 0.6667, 0.1667, 0.347], ["H", 0.8333, 0.5, 0.347], ["H", 0.0, 0.8333, 0.347], ["H", 0.0, 0.3333, 0.347], ["Si", 0.9962, 0.4972, 0.001], ["Si", 0.1663, 0.8362, 0.9975], ["Si", 0.0038, 0.0054, 0.9974], ["Si", 0.1608, 0.3372, 0.9996], ["Si", 0.3363, 0.6697, 0.0001], ["Si", 0.334, 0.1692, 0.0025], ["Si", 0.4939, 0.4916, 0.0007], ["Si", 0.6586, 0.83, 0.0007], ["Si", 0.5013, 0.0021, 0.9988], ["Si", 0.6584, 0.3339, 0.9997], ["Si", 0.8305, 0.6697, 0.9977], ["Si", 0.8362, 0.1711, 0.0013], ["C", 0.1657, 0.6671, 0.0121], ["C", 0.333, 0.9999, 0.0137], ["C", 0.166, 0.171, 0.0136], ["C", 0.3312, 0.5005, 0.0136], ["C", 0.4982, 0.8363, 0.0149], ["C", 0.4988, 0.3327, 0.0165], ["C", 0.6631, 0.6643, 0.0131], ["C", 0.8309, 0.9985, 0.0124], ["C", 0.6667, 0.1702, 0.013], ["C", 0.8298, 0.5022, 0.0124], ["C", 0.9979, 0.8346, 0.0122], ["C", 0.9984, 0.3351, 0.0163], ["Si", 0.1667, 0.6671, 0.0551], ["Si", 0.3333, 0.9994, 0.0556], ["Si", 0.1661, 0.1674, 0.0556], ["Si", 0.3327, 0.4997, 0.0557], ["Si", 0.4996, 0.8341, 0.0562], ["Si", 0.5001, 0.3332, 0.057], ["Si", 0.6665, 0.6662, 0.0555], ["Si", 0.8332, 0.9995, 0.0552], ["Si", 0.6663, 0.1674, 0.0555], ["Si", 0.8325, 0.5006, 0.0554], ["Si", 0.9995, 0.8336, 0.0548], ["Si", 0.0001, 0.3337, 0.0569], ["C", 0.1667, 0.5, 0.0697], ["C", 0.3333, 0.8333, 0.0697], ["C", 0.1667, 1.0, 0.0697], ["C", 0.3333, 0.3333, 0.0697], ["C", 0.5, 0.6667, 0.0697], ["C", 0.5, 0.1667, 0.0697], ["C", 0.6667, 0.5, 0.0697], ["C", 0.8333, 0.8333, 0.0697], ["C", 0.6667, 1.0, 0.0697], ["C", 0.8333, 0.3333, 0.0697], ["C", 0.0, 0.6667, 0.0697], ["C", 0.0, 0.1667, 0.0697], ["Si", 0.1667, 0.5, 0.1118], ["Si", 0.3333, 0.8333, 0.1118], ["Si", 0.1667, 1.0, 0.1118], ["Si", 0.3333, 0.3333, 0.1118], ["Si", 0.5, 0.6667, 0.1118], ["Si", 0.5, 0.1667, 0.1118], ["Si", 0.6667, 0.5, 0.1118], ["Si", 0.8333, 0.8333, 0.1118], ["Si", 0.6667, 1.0, 0.1118], ["Si", 0.8333, 0.3333, 0.1118], ["Si", 0.0, 0.6667, 0.1118], ["Si", 0.0, 0.1667, 0.1118], ["C", 0.1667, 0.6667, 0.1258], ["C", 0.3333, 0.0, 0.1258], ["C", 0.1667, 0.1667, 0.1258], ["C", 0.3333, 0.5, 0.1258], ["C", 0.5, 0.8333, 0.1258], ["C", 0.5, 0.3333, 0.1258], ["C", 0.6667, 0.6667, 0.1258], ["C", 0.8333, 0.0, 0.1258], ["C", 0.6667, 0.1667, 0.1258], ["C", 0.8333, 0.5, 0.1258], ["C", 0.0, 0.8333, 0.1258], ["C", 0.0, 0.3333, 0.1258], ["Si", 0.1667, 0.6667, 0.1677], ["Si", 0.3333, 0.0, 0.1677], ["Si", 0.1667, 0.1667, 0.1677], ["Si", 0.3333, 0.5, 0.1677], ["Si", 0.5, 0.8333, 0.1677], ["Si", 0.5, 0.3333, 0.1677], ["Si", 0.6667, 0.6667, 0.1677], ["Si", 0.8333, 0.0, 0.1677], ["Si", 0.6667, 0.1667, 0.1677], ["Si", 0.8333, 0.5, 0.1677], ["Si", 0.0, 0.8333, 0.1677], ["Si", 0.0, 0.3333, 0.1677], ["C", 1.0, 0.5, 0.1815], ["C", 0.1667, 0.8333, 0.1815], ["C", 0.0, 0.0, 0.1815], ["C", 0.1667, 0.3333, 0.1815], ["C", 0.3333, 0.6667, 0.1815], ["C", 0.3333, 0.1667, 0.1815], ["C", 0.5, 0.5, 0.1815], ["C", 0.6667, 0.8333, 0.1815], ["C", 0.5, 1.0, 0.1815], ["C", 0.6667, 0.3333, 0.1815], ["C", 0.8333, 0.6667, 0.1815], ["C", 0.8333, 0.1667, 0.1815], ["Si", 1.0, 0.5, 0.2235], ["Si", 0.1667, 0.8333, 0.2235], ["Si", 0.0, 0.0, 0.2235], ["Si", 0.1667, 0.3333, 0.2235], ["Si", 0.3333, 0.6667, 0.2235], ["Si", 0.3333, 0.1667, 0.2235], ["Si", 0.5, 0.5, 0.2235], ["Si", 0.6667, 0.8333, 0.2235], ["Si", 0.5, 1.0, 0.2235], ["Si", 0.6667, 0.3333, 0.2235], ["Si", 0.8333, 0.6667, 0.2235], ["Si", 0.8333, 0.1667, 0.2235], ["C", 0.1667, 0.6667, 0.2375], ["C", 0.3333, 0.0, 0.2375], ["C", 0.1667, 0.1667, 0.2375], ["C", 0.3333, 0.5, 0.2375], ["C", 0.5, 0.8333, 0.2375], ["C", 0.5, 0.3333, 0.2375], ["C", 0.6667, 0.6667, 0.2375], ["C", 0.8333, 0.0, 0.2375], ["C", 0.6667, 0.1667, 0.2375], ["C", 0.8333, 0.5, 0.2375], ["C", 0.0, 0.8333, 0.2375], ["C", 0.0, 0.3333, 0.2375], ["H", 0.1667, 0.6667, 0.2613], ["H", 0.3333, 0.0, 0.2613], ["H", 0.1667, 0.1667, 0.2613], ["H", 0.3333, 0.5, 0.2613], ["H", 0.5, 0.8333, 0.2613], ["H", 0.5, 0.3333, 0.2613], ["H", 0.6667, 0.6667, 0.2613], ["H", 0.8333, 0.0, 0.2613], ["H", 0.6667, 0.1667, 0.2613], ["H", 0.8333, 0.5, 0.2613], ["H", 0.0, 0.8333, 0.2613], ["H", 0.0, 0.3333, 0.2613], ["B", 0.9861, 0.0323, 0.6731], ["O", 0.0821, 0.4492, 0.8321], ["O", 0.8274, 0.8363, 0.9232], ["O", 0.1591, 0.6541, 0.6887], ["Dy", 0.1469, 0.3023, 0.7273], ["O", 0.993, 0.1545, 0.7613], ["O", 0.9922, 0.3587, 0.7098], ["O", 0.8691, 0.1981, 0.9655], ["O", 0.819, 0.6583, 0.9601], ["O", 0.4611, 0.0645, 0.8478], ["Dy", 0.8138, 0.4607, 0.9281], ["B", 0.2002, 0.0852, 0.7086], ["O", 0.921, 0.9193, 0.8613], ["O", 0.3322, 0.3369, 0.8287], ["B", 0.4406, 0.3321, 0.8423], ["O", 0.796, 0.5038, 0.8041], ["B", 0.2308, 0.915, 0.7633], ["O", 0.2001, 0.3497, 0.6445], ["B", 0.3319, 0.4245, 0.658], ["O", 0.5173, 0.0026, 0.9632], ["O", 0.1717, 0.8394, 0.6424], ["O", 0.3198, 0.0458, 0.7697], ["O", 0.648, 0.3291, 0.8942], ["B", 0.0285, 0.4997, 0.8536], ["O", 0.6387, 0.3377, 0.7686], ["B", 0.4786, 0.3268, 0.9537], ["O", 0.6397, 0.3082, 0.6452], ["O", 0.8938, 0.4077, 0.7699], ["O", 0.8474, 0.993, 0.6809], ["O", 0.6269, 0.3362, 0.963], ["B", 0.5667, 0.6404, 0.7417], ["O", 0.2103, 0.9669, 0.7064], ["B", 0.5144, 0.316, 0.8965], ["O", 0.9191, 0.9127, 0.7448], ["Dy", 0.312, 0.4951, 0.8539], ["B", 0.3341, 0.5976, 0.7614], ["O", 0.13, 0.3496, 0.9639], ["O", 0.6653, 0.6128, 0.821], ["O", 0.0913, 0.1038, 0.6942], ["B", 0.4685, 0.9438, 0.8422], ["O", 0.8729, 0.1087, 0.8763], ["O", 0.4961, 0.1391, 0.6857], ["O", 0.2007, 0.5098, 0.7502], ["B", 0.996, 0.3389, 0.9549], ["O", 0.4945, 0.6881, 0.9214], ["O", 0.3361, 0.4436, 0.6885], ["B", 0.0362, 0.3919, 0.897], ["O", 0.436, 0.0327, 0.9157], ["O", 0.5459, 0.4289, 0.7024], ["O", 0.7306, 0.203, 0.8212], ["B", 0.8457, 0.2916, 0.7128], ["O", 0.1729, 0.8496, 0.9621], ["B", 0.771, 0.9953, 0.6566], ["O", 0.366, 0.679, 0.964], ["O", 0.5574, 0.9114, 0.8575], ["B", 0.0321, 0.9442, 0.8813], ["O", 0.0229, 0.0265, 0.9621], ["Dy", 0.9285, 0.2547, 0.8033], ["Dy", 0.2341, 0.02, 0.9304], ["B", 0.506, 0.1706, 0.6555], ["O", 0.0853, 0.0553, 0.9005], ["O", 0.8667, 0.0383, 0.8253], ["O", 0.0251, 0.52, 0.6454], ["O", 0.7664, 0.1471, 0.7195], ["Dy", 0.8858, 0.0554, 0.9264], ["O", 0.542, 0.6448, 0.7111], ["B", 0.8852, 0.0158, 0.7548], ["O", 0.3656, 0.7256, 0.7746], ["O", 0.4648, 0.4889, 0.6438], ["O", 0.9405, 0.4015, 0.8763], ["O", 0.7859, 0.3795, 0.7105], ["B", 0.5405, 0.0315, 0.9324], ["O", 0.8745, 0.6854, 0.7216], ["B", 0.7756, 0.4149, 0.7803], ["O", 0.0167, 0.0124, 0.6447], ["Dy", 0.509, 0.2239, 0.7292], ["O", 0.4138, 0.8855, 0.8136], ["O", 0.9775, 0.463, 0.9646], ["O", 0.9544, 0.6382, 0.9028], ["Dy", 0.6775, 0.151, 0.8733], ["O", 0.3587, 0.1893, 0.9664], ["B", 0.565, 0.6334, 0.9053], ["O", 0.5707, 0.0671, 0.7536], ["B", 0.0355, 0.7094, 0.8797], ["O", 0.4997, 0.0301, 0.6422], ["B", 0.4772, 0.5051, 0.7005], ["O", 0.6994, 0.6974, 0.7529], ["O", 0.1452, 0.7838, 0.7574], ["O", 0.3729, 0.1686, 0.644], ["B", 0.6751, 0.4959, 0.8172], ["O", 0.9614, 0.3274, 0.923], ["Dy", 0.7609, 0.5308, 0.6826], ["O", 0.6718, 0.8664, 0.644], ["O", 0.4462, 0.305, 0.9228], ["B", 0.4958, 0.723, 0.9504], ["B", 0.8348, 0.7653, 0.7388], ["O", 0.0979, 0.8602, 0.8787], ["O", 0.823, 0.6637, 0.6448], ["B", 0.1541, 0.6088, 0.6604], ["B", 0.772, 0.7075, 0.9349], ["O", 0.431, 0.3114, 0.8726], ["O", 0.0688, 0.6437, 0.8563], ["O", 0.5384, 0.6191, 0.8757], ["O", 0.6693, 0.0582, 0.9197], ["O", 0.8129, 0.1289, 0.644], ["Dy", 0.3177, 0.8986, 0.6773], ["O", 0.2904, 0.6589, 0.6452], ["O", 0.6589, 0.593, 0.9191], ["O", 0.6291, 0.8052, 0.9644], ["O", 0.7425, 0.9854, 0.7579], ["O", 0.1738, 0.4419, 0.8916], ["B", 0.4043, 0.758, 0.8036], ["B", 0.6896, 0.0672, 0.744], ["Dy", 0.0277, 0.5712, 0.7341], ["O", 0.4334, 0.6753, 0.8217], ["O", 0.4805, 0.4545, 0.9653], ["O", 0.4427, 0.5625, 0.7583], ["Dy", 0.5266, 0.1422, 0.8005], ["B", 0.8975, 0.0377, 0.8543], ["O", 0.2886, 0.2047, 0.7252], ["Dy", 0.6647, 0.786, 0.8415], ["O", 0.5654, 0.3556, 0.8267]]}, "structure_after_r2scan": {"lattice_angstrom": [[9.228, 5.328, 0.0], [-9.228, 5.328, 0.0], [0.0, 0.0, 45.052]], "sites_fractional": [["Si", 0.0042, 0.5026, 0.6087], ["Si", 0.1675, 0.8348, 0.6077], ["Si", 0.0047, 0.9994, 0.6078], ["Si", 0.1725, 0.3335, 0.6082], ["Si", 0.3258, 0.665, 0.6078], ["Si", 0.3408, 0.1657, 0.6085], ["Si", 0.4969, 0.4993, 0.6072], ["Si", 0.667, 0.8361, 0.608], ["Si", 0.4996, 0.0029, 0.6064], ["Si", 0.6653, 0.3309, 0.6084], ["Si", 0.833, 0.6667, 0.6098], ["Si", 0.8311, 0.1605, 0.6081], ["C", 0.1646, 0.6667, 0.5931], ["C", 0.3334, 0.9997, 0.5927], ["C", 0.1716, 0.1671, 0.595], ["C", 0.3324, 0.502, 0.5937], ["C", 0.4972, 0.832, 0.5954], ["C", 0.5022, 0.3356, 0.5939], ["C", 0.6653, 0.6672, 0.5955], ["C", 0.8362, 0.9987, 0.5937], ["C", 0.6692, 0.1673, 0.5937], ["C", 0.8342, 0.4984, 0.5959], ["C", 0.999, 0.8319, 0.5944], ["C", 0.0011, 0.3314, 0.5965], ["Si", 0.1661, 0.6667, 0.552], ["Si", 0.3329, 1.0, 0.5519], ["Si", 0.168, 0.1666, 0.5527], ["Si", 0.333, 0.5005, 0.5521], ["Si", 0.4988, 0.8326, 0.5526], ["Si", 0.5004, 0.3336, 0.5523], ["Si", 0.6666, 0.6669, 0.5528], ["Si", 0.834, 0.9995, 0.5522], ["Si", 0.6673, 0.1671, 0.5521], ["Si", 0.8335, 0.4996, 0.5531], ["Si", 0.9995, 0.8328, 0.5526], ["Si", 0.0001, 0.3328, 0.5531], ["C", 0.1667, 0.5, 0.5385], ["C", 0.3333, 0.8333, 0.5385], ["C", 0.1667, 1.0, 0.5385], ["C", 0.3333, 0.3333, 0.5385], ["C", 0.5, 0.6667, 0.5385], ["C", 0.5, 0.1667, 0.5385], ["C", 0.6667, 0.5, 0.5385], ["C", 0.8333, 0.8333, 0.5385], ["C", 0.6667, 1.0, 0.5385], ["C", 0.8333, 0.3333, 0.5385], ["C", 0.0, 0.6667, 0.5385], ["C", 0.0, 0.1667, 0.5385], ["Si", 0.1667, 0.5, 0.4965], ["Si", 0.3333, 0.8333, 0.4965], ["Si", 0.1667, 1.0, 0.4965], ["Si", 0.3333, 0.3333, 0.4965], ["Si", 0.5, 0.6667, 0.4965], ["Si", 0.5, 0.1667, 0.4965], ["Si", 0.6667, 0.5, 0.4965], ["Si", 0.8333, 0.8333, 0.4965], ["Si", 0.6667, 1.0, 0.4965], ["Si", 0.8333, 0.3333, 0.4965], ["Si", 0.0, 0.6667, 0.4965], ["Si", 0.0, 0.1667, 0.4965], ["C", 0.1667, 0.6667, 0.4825], ["C", 0.3333, 0.0, 0.4825], ["C", 0.1667, 0.1667, 0.4825], ["C", 0.3333, 0.5, 0.4825], ["C", 0.5, 0.8333, 0.4825], ["C", 0.5, 0.3333, 0.4825], ["C", 0.6667, 0.6667, 0.4825], ["C", 0.8333, 0.0, 0.4825], ["C", 0.6667, 0.1667, 0.4825], ["C", 0.8333, 0.5, 0.4825], ["C", 0.0, 0.8333, 0.4825], ["C", 0.0, 0.3333, 0.4825], ["Si", 0.1667, 0.6667, 0.4406], ["Si", 0.3333, 0.0, 0.4406], ["Si", 0.1667, 0.1667, 0.4406], ["Si", 0.3333, 0.5, 0.4406], ["Si", 0.5, 0.8333, 0.4406], ["Si", 0.5, 0.3333, 0.4406], ["Si", 0.6667, 0.6667, 0.4406], ["Si", 0.8333, 0.0, 0.4406], ["Si", 0.6667, 0.1667, 0.4406], ["Si", 0.8333, 0.5, 0.4406], ["Si", 0.0, 0.8333, 0.4406], ["Si", 0.0, 0.3333, 0.4406], ["C", 1.0, 0.5, 0.4268], ["C", 0.1667, 0.8333, 0.4268], ["C", 0.0, 0.0, 0.4268], ["C", 0.1667, 0.3333, 0.4268], ["C", 0.3333, 0.6667, 0.4268], ["C", 0.3333, 0.1667, 0.4268], ["C", 0.5, 0.5, 0.4268], ["C", 0.6667, 0.8333, 0.4268], ["C", 0.5, 1.0, 0.4268], ["C", 0.6667, 0.3333, 0.4268], ["C", 0.8333, 0.6667, 0.4268], ["C", 0.8333, 0.1667, 0.4268], ["Si", 1.0, 0.5, 0.3847], ["Si", 0.1667, 0.8333, 0.3847], ["Si", 0.0, 0.0, 0.3847], ["Si", 0.1667, 0.3333, 0.3847], ["Si", 0.3333, 0.6667, 0.3847], ["Si", 0.3333, 0.1667, 0.3847], ["Si", 0.5, 0.5, 0.3847], ["Si", 0.6667, 0.8333, 0.3847], ["Si", 0.5, 1.0, 0.3847], ["Si", 0.6667, 0.3333, 0.3847], ["Si", 0.8333, 0.6667, 0.3847], ["Si", 0.8333, 0.1667, 0.3847], ["C", 0.1667, 0.6667, 0.3707], ["C", 0.3333, 0.0, 0.3707], ["C", 0.1667, 0.1667, 0.3707], ["C", 0.3333, 0.5, 0.3707], ["C", 0.5, 0.8333, 0.3707], ["C", 0.5, 0.3333, 0.3707], ["C", 0.6667, 0.6667, 0.3707], ["C", 0.8333, 0.0, 0.3707], ["C", 0.6667, 0.1667, 0.3707], ["C", 0.8333, 0.5, 0.3707], ["C", 0.0, 0.8333, 0.3707], ["C", 0.0, 0.3333, 0.3707], ["H", 0.1667, 0.6667, 0.347], ["H", 0.3333, 0.0, 0.347], ["H", 0.1667, 0.1667, 0.347], ["H", 0.3333, 0.5, 0.347], ["H", 0.5, 0.8333, 0.347], ["H", 0.5, 0.3333, 0.347], ["H", 0.6667, 0.6667, 0.347], ["H", 0.8333, 0.0, 0.347], ["H", 0.6667, 0.1667, 0.347], ["H", 0.8333, 0.5, 0.347], ["H", 0.0, 0.8333, 0.347], ["H", 0.0, 0.3333, 0.347], ["Si", 0.9962, 0.4949, 0.0011], ["Si", 0.1664, 0.8338, 0.9981], ["Si", 0.0022, 0.0017, 0.9979], ["Si", 0.1608, 0.335, 0.9997], ["Si", 0.3359, 0.668, 0.0006], ["Si", 0.3337, 0.1664, 0.0029], ["Si", 0.4926, 0.4886, 0.0009], ["Si", 0.6588, 0.8284, 0.0009], ["Si", 0.5023, 0.0005, 0.999], ["Si", 0.6588, 0.3322, 0.0004], ["Si", 0.8326, 0.6701, 0.9984], ["Si", 0.8353, 0.1685, 0.0014], ["C", 0.1653, 0.665, 0.0123], ["C", 0.3335, 0.998, 0.0138], ["C", 0.1655, 0.1686, 0.0134], ["C", 0.3308, 0.4986, 0.0137], ["C", 0.4984, 0.8348, 0.015], ["C", 0.4982, 0.3306, 0.0168], ["C", 0.663, 0.6623, 0.0129], ["C", 0.8304, 0.9966, 0.0126], ["C", 0.6669, 0.1687, 0.0133], ["C", 0.8305, 0.5013, 0.0124], ["C", 0.9989, 0.8335, 0.0128], ["C", 0.9981, 0.3329, 0.0163], ["Si", 0.1666, 0.6665, 0.0552], ["Si", 0.3334, 0.9991, 0.0556], ["Si", 0.166, 0.1671, 0.0555], ["Si", 0.3325, 0.4993, 0.0557], ["Si", 0.4996, 0.834, 0.0562], ["Si", 0.4999, 0.3329, 0.0571], ["Si", 0.6663, 0.6657, 0.0555], ["Si", 0.8328, 0.999, 0.0553], ["Si", 0.6664, 0.1671, 0.0556], ["Si", 0.8327, 0.5004, 0.0554], ["Si", 0.9997, 0.8334, 0.055], ["Si", 0.0, 0.3334, 0.0568], ["C", 0.1667, 0.5, 0.0697], ["C", 0.3333, 0.8333, 0.0697], ["C", 0.1667, 1.0, 0.0697], ["C", 0.3333, 0.3333, 0.0697], ["C", 0.5, 0.6667, 0.0697], ["C", 0.5, 0.1667, 0.0697], ["C", 0.6667, 0.5, 0.0697], ["C", 0.8333, 0.8333, 0.0697], ["C", 0.6667, 1.0, 0.0697], ["C", 0.8333, 0.3333, 0.0697], ["C", 0.0, 0.6667, 0.0697], ["C", 0.0, 0.1667, 0.0697], ["Si", 0.1667, 0.5, 0.1118], ["Si", 0.3333, 0.8333, 0.1118], ["Si", 0.1667, 1.0, 0.1118], ["Si", 0.3333, 0.3333, 0.1118], ["Si", 0.5, 0.6667, 0.1118], ["Si", 0.5, 0.1667, 0.1118], ["Si", 0.6667, 0.5, 0.1118], ["Si", 0.8333, 0.8333, 0.1118], ["Si", 0.6667, 1.0, 0.1118], ["Si", 0.8333, 0.3333, 0.1118], ["Si", 0.0, 0.6667, 0.1118], ["Si", 0.0, 0.1667, 0.1118], ["C", 0.1667, 0.6667, 0.1258], ["C", 0.3333, 0.0, 0.1258], ["C", 0.1667, 0.1667, 0.1258], ["C", 0.3333, 0.5, 0.1258], ["C", 0.5, 0.8333, 0.1258], ["C", 0.5, 0.3333, 0.1258], ["C", 0.6667, 0.6667, 0.1258], ["C", 0.8333, 0.0, 0.1258], ["C", 0.6667, 0.1667, 0.1258], ["C", 0.8333, 0.5, 0.1258], ["C", 0.0, 0.8333, 0.1258], ["C", 0.0, 0.3333, 0.1258], ["Si", 0.1667, 0.6667, 0.1677], ["Si", 0.3333, 0.0, 0.1677], ["Si", 0.1667, 0.1667, 0.1677], ["Si", 0.3333, 0.5, 0.1677], ["Si", 0.5, 0.8333, 0.1677], ["Si", 0.5, 0.3333, 0.1677], ["Si", 0.6667, 0.6667, 0.1677], ["Si", 0.8333, 0.0, 0.1677], ["Si", 0.6667, 0.1667, 0.1677], ["Si", 0.8333, 0.5, 0.1677], ["Si", 0.0, 0.8333, 0.1677], ["Si", 0.0, 0.3333, 0.1677], ["C", 1.0, 0.5, 0.1815], ["C", 0.1667, 0.8333, 0.1815], ["C", 0.0, 0.0, 0.1815], ["C", 0.1667, 0.3333, 0.1815], ["C", 0.3333, 0.6667, 0.1815], ["C", 0.3333, 0.1667, 0.1815], ["C", 0.5, 0.5, 0.1815], ["C", 0.6667, 0.8333, 0.1815], ["C", 0.5, 1.0, 0.1815], ["C", 0.6667, 0.3333, 0.1815], ["C", 0.8333, 0.6667, 0.1815], ["C", 0.8333, 0.1667, 0.1815], ["Si", 1.0, 0.5, 0.2235], ["Si", 0.1667, 0.8333, 0.2235], ["Si", 0.0, 0.0, 0.2235], ["Si", 0.1667, 0.3333, 0.2235], ["Si", 0.3333, 0.6667, 0.2235], ["Si", 0.3333, 0.1667, 0.2235], ["Si", 0.5, 0.5, 0.2235], ["Si", 0.6667, 0.8333, 0.2235], ["Si", 0.5, 1.0, 0.2235], ["Si", 0.6667, 0.3333, 0.2235], ["Si", 0.8333, 0.6667, 0.2235], ["Si", 0.8333, 0.1667, 0.2235], ["C", 0.1667, 0.6667, 0.2375], ["C", 0.3333, 0.0, 0.2375], ["C", 0.1667, 0.1667, 0.2375], ["C", 0.3333, 0.5, 0.2375], ["C", 0.5, 0.8333, 0.2375], ["C", 0.5, 0.3333, 0.2375], ["C", 0.6667, 0.6667, 0.2375], ["C", 0.8333, 0.0, 0.2375], ["C", 0.6667, 0.1667, 0.2375], ["C", 0.8333, 0.5, 0.2375], ["C", 0.0, 0.8333, 0.2375], ["C", 0.0, 0.3333, 0.2375], ["H", 0.1667, 0.6667, 0.2613], ["H", 0.3333, 0.0, 0.2613], ["H", 0.1667, 0.1667, 0.2613], ["H", 0.3333, 0.5, 0.2613], ["H", 0.5, 0.8333, 0.2613], ["H", 0.5, 0.3333, 0.2613], ["H", 0.6667, 0.6667, 0.2613], ["H", 0.8333, 0.0, 0.2613], ["H", 0.6667, 0.1667, 0.2613], ["H", 0.8333, 0.5, 0.2613], ["H", 0.0, 0.8333, 0.2613], ["H", 0.0, 0.3333, 0.2613], ["B", 0.9958, 0.0227, 0.6724], ["O", 0.1123, 0.4477, 0.8326], ["O", 0.8088, 0.8162, 0.9188], ["O", 0.1695, 0.6498, 0.6884], ["Dy", 0.1435, 0.285, 0.7241], ["O", 0.9963, 0.1344, 0.7585], ["O", 0.998, 0.3588, 0.7077], ["O", 0.8683, 0.192, 0.9655], ["O", 0.8326, 0.6713, 0.9607], ["O", 0.4974, 0.047, 0.847], ["Dy", 0.8165, 0.4568, 0.9292], ["B", 0.2133, 0.0763, 0.7092], ["O", 0.9275, 0.9154, 0.8599], ["O", 0.3697, 0.3074, 0.8261], ["B", 0.4666, 0.2979, 0.843], ["O", 0.8183, 0.491, 0.8054], ["B", 0.2656, 0.9101, 0.7614], ["O", 0.2046, 0.3467, 0.6447], ["B", 0.3376, 0.4206, 0.658], ["O", 0.5247, 0.0019, 0.9635], ["O", 0.1766, 0.8373, 0.6431], ["O", 0.3492, 0.0406, 0.7691], ["O", 0.6556, 0.3099, 0.8969], ["B", 0.0517, 0.4933, 0.8534], ["O", 0.6566, 0.3232, 0.7702], ["B", 0.4797, 0.3207, 0.9541], ["O", 0.6439, 0.3076, 0.6453], ["O", 0.9153, 0.4104, 0.7682], ["O", 0.8593, 0.9897, 0.6803], ["O", 0.6276, 0.3354, 0.9637], ["B", 0.577, 0.6351, 0.7445], ["O", 0.228, 0.9601, 0.7083], ["B", 0.5184, 0.2882, 0.8977], ["O", 0.9322, 0.8933, 0.7425], ["Dy", 0.3066, 0.4305, 0.8544], ["B", 0.3375, 0.5704, 0.7674], ["O", 0.1287, 0.3442, 0.9639], ["O", 0.7015, 0.589, 0.8336], ["O", 0.1019, 0.0869, 0.6937], ["B", 0.51, 0.9278, 0.8427], ["O", 0.8837, 0.0985, 0.8786], ["O", 0.5007, 0.1385, 0.6857], ["O", 0.2244, 0.4867, 0.7491], ["B", 0.9945, 0.3323, 0.9548], ["O", 0.4898, 0.6597, 0.9239], ["O", 0.3418, 0.4336, 0.6885], ["B", 0.0383, 0.3693, 0.8965], ["O", 0.4314, 0.021, 0.9168], ["O", 0.5577, 0.4321, 0.704], ["O", 0.7642, 0.1807, 0.8182], ["B", 0.851, 0.2823, 0.7115], ["O", 0.1718, 0.8433, 0.9627], ["B", 0.7803, 0.994, 0.6565], ["O", 0.3669, 0.677, 0.9646], ["O", 0.6035, 0.9061, 0.8589], ["B", 0.0351, 0.9304, 0.8802], ["O", 0.0142, 0.013, 0.9622], ["Dy", 0.9714, 0.2646, 0.8008], ["Dy", 0.2357, 0.0139, 0.9315], ["B", 0.5084, 0.1682, 0.6555], ["O", 0.0836, 0.036, 0.9008], ["O", 0.0057, 0.1321, 0.8317], ["O", 0.0283, 0.5188, 0.6456], ["O", 0.7864, 0.1378, 0.7182], ["Dy", 0.8807, 0.0421, 0.9273], ["O", 0.526, 0.6309, 0.7155], ["B", 0.8931, 0.9942, 0.7513], ["O", 0.3156, 0.6427, 0.7896], ["O", 0.4699, 0.4879, 0.6439], ["O", 0.9542, 0.3894, 0.8743], ["O", 0.7782, 0.3569, 0.71], ["B", 0.541, 0.024, 0.9323], ["O", 0.8953, 0.6667, 0.7209], ["B", 0.7955, 0.4075, 0.7805], ["O", 0.025, 0.0074, 0.6439], ["Dy", 0.52, 0.217, 0.7301], ["O", 0.4493, 0.8566, 0.8157], ["O", 0.9758, 0.4571, 0.9648], ["O", 0.9434, 0.6216, 0.8995], ["Dy", 0.7087, 0.1537, 0.8721], ["O", 0.3597, 0.183, 0.9667], ["B", 0.5465, 0.5842, 0.9109], ["O", 0.5861, 0.0518, 0.7515], ["B", 0.0383, 0.6959, 0.8782], ["O", 0.5031, 0.0284, 0.6424], ["B", 0.4799, 0.4998, 0.7023], ["O", 0.7146, 0.6743, 0.7507], ["O", 0.1887, 0.7774, 0.7556], ["O", 0.3765, 0.1676, 0.6441], ["B", 0.7065, 0.4759, 0.8233], ["O", 0.9589, 0.3222, 0.9228], ["Dy", 0.7641, 0.5126, 0.6812], ["O", 0.6777, 0.8653, 0.6443], ["O", 0.451, 0.2977, 0.9229], ["B", 0.4955, 0.7141, 0.9514], ["B", 0.8494, 0.7453, 0.7371], ["O", 0.0985, 0.8457, 0.8771], ["O", 0.8236, 0.6582, 0.6452], ["B", 0.1599, 0.6051, 0.6599], ["B", 0.7718, 0.7, 0.9353], ["O", 0.4337, 0.263, 0.8726], ["O", 0.088, 0.635, 0.857], ["O", 0.5117, 0.5481, 0.8822], ["O", 0.6678, 0.0483, 0.9191], ["O", 0.8197, 0.1276, 0.6444], ["Dy", 0.3282, 0.8928, 0.6769], ["O", 0.2953, 0.6561, 0.6448], ["O", 0.6595, 0.5699, 0.9237], ["O", 0.6308, 0.8031, 0.9643], ["O", 0.7483, 0.957, 0.7525], ["O", 0.1711, 0.397, 0.8924], ["B", 0.4078, 0.7111, 0.8128], ["B", 0.7029, 0.0496, 0.7413], ["Dy", 0.0473, 0.5696, 0.7331], ["O", 0.4507, 0.6441, 0.8322], ["O", 0.4734, 0.4449, 0.9657], ["O", 0.4749, 0.5858, 0.7662], ["Dy", 0.5567, 0.1221, 0.7998], ["B", 0.9433, 0.0596, 0.8562], ["O", 0.297, 0.1978, 0.7256], ["Dy", 0.672, 0.74, 0.8577], ["O", 0.6032, 0.3301, 0.8313]]}, "definitions": "The barrier for holes is the channel's valence edge less the insulator's, and that for electrons is the insulator's conduction edge less the channel's. By our own rule, the glass's valence edge passes over one filled level for every 20 anions, which in oxides usually puts it 0.2 to 0.7 eV under the highest, and with nitrogen can put it further. Its conduction edge passes over up to as many empty levels that are spread over fewer than ten atoms.", "run_times": ["r²SCAN and HSE06 on the channel's crystal in our DFT code (8 atoms): 8 s on 16 vCPUs (Intel Xeon).", "melt, quench and vibrations of the glass with PET-MAD, 6 runs (125 atoms): 1,876 to 4,051 s each on 4 vCPUs (AMD EPYC, Intel Xeon).", "r²SCAN relaxation of the glass in our DFT code, 6 runs (125 atoms): 214 to 1,326 s each on 16 vCPUs (AMD EPYC, Intel Xeon).", "levels of the glass in our DFT code, once with HSE06 and twice with dielectric-dependent PBE0, 6 runs (125 atoms): 291 to 507 s each on 16 vCPUs (AMD EPYC, Intel Xeon).", "melt and quench of the insulator on the channel with PET-MAD, 10 runs (290 atoms): 1,054 to 2,074 s each on 16 vCPUs (AMD EPYC, Intel Xeon).", "r²SCAN relaxation of the stack in our DFT code, 10 runs (386 atoms): 244 to 635 s each on 16 vCPUs (AMD EPYC, Intel Xeon)."]}